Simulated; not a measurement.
{"formula": "Sc5ZrSb6", "space_group": "C2/m", "property": "Mössbauer parameters", "of": {"nucleus": "121Sb"}, "method": {"name": "r²SCAN+rVV10", "program": "dft", "known_error": "In our tests its isomer shifts missed 16 measured ones by 0.5 mm/s on average, and its quadrupole couplings missed 83 measured ones of various elements, three of them Sb's, by 10% in the median."}, "notes": ["The parameters are for atoms at rest. Velocities are for the γ ray of 37.13 keV. The coupling is eQVzz, for the ground level's tabulated quadrupole moment Q of −543 mb (Stone, IAEA, INDC(NDS)-0833, 2021). A site's number counts its element's sites in the structure's order.", "The isomer shift is against InSb, from the density at the nucleus by a straight line that is fitted to the measured shifts of 16 sites. In our tests that line put InSb itself at +0.47 mm/s, and not at zero. How well it ranks similar crystals hasn't been tested.", "Spin–orbit coupling is left out, which can move the gradients at and beside Sb. In our tests it moved some heavy elements' by next to nothing, and Bi's in Bi₂Se₃ by over half.", "Where the asymmetry is near 1, the signs and Vzz's axis say little."], "caution": "Some of these results are doubtful; see the notes after them.", "structure": {"cell": {"a": 7.159, "b": 12.407, "c": 7.16, "beta": 109.43}, "sites": [["Sc", "2a", 0, 0, 0], ["Sc", "4g", 0, 0.3336, 0], ["Sc", "4h", 0, 0.1666, 0.5], ["Zr", "2d", 0, 0.5, 0.5], ["Sb", "4i", 0.2498, 0, 0.7502], ["Sb", "8j", 0.2496, 0.1669, 0.2496]], "relaxed_in": "r²SCAN+rVV10", "starting_structure": "a calculated one from the Alexandria database"}, "values": {"sites": {"Sb1": {"isomer_shift_mm_per_s": 1.39, "quadrupole_coupling_mm_per_s": -0.17, "Vzz_1e21_V_per_m2": 0.39, "asymmetry": 0.97, "Vzz_axis": "along b"}, "Sb2": {"isomer_shift_mm_per_s": 1.38, "quadrupole_coupling_mm_per_s": 0.18, "Vzz_1e21_V_per_m2": -0.41, "asymmetry": 0.38, "Vzz_axis": "at 44° to its shortest bond (to Sc)"}}, "mean_isomer_shift_mm_per_s": 1.38}, "ground_state": {"method": "r²SCAN+rVV10", "program": "dft", "energy_above_hull_meV_per_atom": 9, "magnetic_order": "none"}, "notes_on_the_results": {"notes": ["At Sb1, a coarser mesh of k-points changes the quadrupole coupling by 0.01 mm/s.", "At Sb2, a coarser mesh of k-points changes the quadrupole coupling by 0.01 mm/s.", "By Löwdin's projections, Sb1's valence shell holds 1.59 s and 4.04 p electrons, of which the p orbital along the axis of Vzz holds 1.35 electrons, and the two across it 1.35 each on average; Sb2's valence shell holds 1.59 s and 4.04 p electrons, of which the p orbital along the axis of Vzz holds 1.35 electrons, and the two across it 1.34 each on average. These counts move charge from anions to cations, so they compare only between sites with like neighbours, and to about 0.03 electron. In our tests an imbalance of under 0.2 electron followed the gradient poorly. In a few test crystals an s electron was worth about −19 mm/s of shift, and a p electron +1."]}, "run_times": {"this_property": ["r²SCAN+rVV10 single point with electric field gradients, 2 runs (12 atoms): 20 s (288 k-points) and 31 s (600 k-points) on 16 vCPUs (AMD EPYC).", "r²SCAN+rVV10 single point (12 atoms, 288 k-points): 27 s on 16 vCPUs (AMD EPYC).", "Together these used 21 vCPU-minutes."]}}